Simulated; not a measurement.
{"formula": "LiMgAsO4", "space_group": "Pnma", "property": "refractive index and optical absorption", "method": {"name": "r²SCAN by independent particles, moved to HSE06's gap, without excitons, local fields, phonons or spin–orbit coupling", "program": "dft", "known_error": "In our tests on 54 crystals with direct gaps over 1.2 eV, it missed the refractive index measured below the gap by 3% on average, while Abbe numbers were about a quarter too high, and absorption near the edge was often only half the measured."}, "notes": ["The remaining notes are on the crystal's structure and ground state.", "The gap in r²SCAN is typically 20 to 30% too narrow, by our tests."], "structure": {"cell": {"a": 10.404, "b": 5.958, "c": 4.866}, "sites": [["Li", "4a", 0, 0, 0], ["Mg", "4c", 0.2257, 0.25, 0.4921], ["As", "4c", 0.4063, 0.25, 0.9325], ["O", "4c", 0.0555, 0.25, 0.7046], ["O", "4c", 0.4026, 0.25, 0.2766], ["O", "8d", 0.1701, 0.531, 0.2773]], "relaxed_in": "r²SCAN", "starting_structure": "a calculated one from the Materials Project"}, "values": {"refractive_index_at_long_wavelengths": 1.69, "electronic_permittivity": 2.86, "refractive_index_at_589_nm": 1.71, "refractive_index_at_589_nm_by_polarisation": {"along a": 1.69, "along b": 1.68, "along c": 1.75}, "birefringence_at_long_wavelengths": 0.067, "birefringence_at_589_nm": 0.07, "abbe_number": 59, "onset_of_direct_absorption_at_1_per_μm_eV": 6.16, "onset_above_band_gap_eV": 0.37, "onset_of_direct_absorption_at_10_per_μm_eV": 6.72, "direct_absorption_at_589_nm_per_μm": 0, "efficiency_of_an_ideal_solar_cell_0.5_μm_thick_by_direct_absorption_percent": 0.0}, "ground_state": {"method": "r²SCAN", "program": "dft", "energy_above_hull_meV_per_atom": 3, "magnetic_order": "none"}, "notes_on_the_results": {"notes": ["Every transition is moved up by 1.22 eV, which makes the least direct gap 5.79 eV, as in HSE06. That is also its band gap.", "The transition across r²SCAN's least direct gap, at Γ, is forbidden or nearly so: its Kane energy 2|p|²/m is under 0.01 eV. The first transition at that point whose mean Kane energy is 1 eV or more lies 0.31 eV higher.", "Direct absorption that is under 1 per μm, but can still matter in a thick piece, begins at the least direct gap of 5.79 eV.", "Some polarisation reaches 1 per μm at 6.11 eV, and at 6.53 eV all of them do, a spread of 0.42 eV. By axis, it is first reached at 6.34 eV along a, 6.11 eV along b and 6.53 eV along c.", "Up to 13 eV, the mean ε₂, smoothed, has peaks of 2.0 at 8.6 eV, 2.9 at 9.8 eV and 3.6 at 11.8 eV.", "The onsets share the error of HSE06's gap. In our tests on crystals other than halides to which it gave 4 to 6 eV, HSE06 missed 14 measured band gaps by 0.4 eV on average, nearly always too narrow, and 28 edges of absorption by as much, either way."]}, "run_times": {"this_property": ["HSE06 single point with band energies (28 atoms, 16 k-points, bands at 4 k-points): 25 s on 16 vCPUs (AMD EPYC).", "r²SCAN single point with independent-particle optics, 2 runs (28 atoms, 60 k-points): 23 s (1 k-point for the optics, 48 empty bands) and 9.1 min (72 empty bands) on 4 vCPUs (AMD EPYC).", "Together these used 45 vCPU-minutes."]}}